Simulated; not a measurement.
{"formula": "LiIn2CrCl6", "space_group": "Fm-3m", "property": "electric field gradients and quadrupole couplings", "method": {"name": "r²SCAN+U (U = 1 eV on Cr)", "program": "dft", "known_error": "In our tests on 74 crystals, none a known magnet or with a U, 83 quadrupole couplings lay typically 10% from the measured ones, but small ones can be far off, and in four salts with nearly degenerate d orbitals Fe's Mössbauer splittings were mostly 1.6 to 3 times too large."}, "notes": ["The gradients are for atoms at rest. Vzz is the tensor's principal value of largest size. A coupling is the size of eQVzz/h, for the isotope's tabulated quadrupole moment Q (Stone, IAEA, INDC(NDS)-0833, 2021).", "Spin–orbit coupling is left out, which can move the gradients at and beside In. In our tests it moved some heavy elements' by next to nothing, and Bi's in Bi₂Se₃ by over half.", "The gradients are those of the magnetic state, whose order, uneven filling of the orbitals or slight distortion can give a site a gradient or an asymmetry that the structure's symmetry forbids. Where it makes a site's atoms differ, the largest is given. An NQR line leaves out the hyperfine field of that order, which would split it.", "The remaining notes are on the crystal's structure and ground state.", "In our tests on five chlorides and bromides, the gap in r²SCAN with a U was up to 1.5 eV too narrow.", "r²SCAN+U can choose the wrong magnetic order, or give one to a crystal that really has none."], "structure": {"cell": {"a": 9.813}, "sites": [["Li", "4a", 0, 0, 0], ["In", "8c", 0.25, 0.25, 0.25], ["Cr", "4b", 0.5, 0.5, 0.5], ["Cl", "24e", 0.2598, 0, 0]], "relaxed_in": "r²SCAN+U (U = 1 eV on Cr)", "starting_structure": "a calculated one from the Alexandria database"}, "values": {"sites": {"Li": {"Vzz_1e21_V_per_m2": 0.0}, "In": {"Vzz_1e21_V_per_m2": 0.0}, "Cr": {"Vzz_1e21_V_per_m2": 0.0}, "Cl": {"Vzz_1e21_V_per_m2": 11.7, "asymmetry": 0.0, "Vzz_axis": "along ⟨100⟩ (along its bonds to Cr and Li)", "isotope": "35Cl", "quadrupole_coupling_size_MHz": 23.1, "highest_NQR_line_MHz": 11.6}}}, "ground_state": {"method": "r²SCAN+U", "program": "dft", "energy_above_hull_meV_per_atom": 38, "magnetic_order": "antiferromagnetic"}, "notes_on_the_results": {"notes": ["Among the atoms of Cl, Vzz lies along 3 different directions.", "By Löwdin's projections, Cl's p orbital along the axis of Vzz holds 1.73 electrons, and the two across it 1.88 each on average. These counts move charge from anions to cations, so they compare only between sites with like neighbours, and to about 0.03 electron. In our tests an imbalance of under 0.2 electron followed the gradient poorly."]}, "run_times": {"this_property": ["r²SCAN+U single point with electric field gradients (20 atoms, 108 k-points, spin-polarised): 8 s on 16 vCPUs (AMD EPYC).", "r²SCAN+U single point (20 atoms, 108 k-points, spin-polarised): 9 s on 16 vCPUs (AMD EPYC).", "Together these used 4.5 vCPU-minutes."]}}